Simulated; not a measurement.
{"formula": "YB6", "space_group": "Pm-3m", "property": "relaxed structure and ground state", "method": {"name": "SCAN", "program": "VASP 6.6.1", "in_general": "The crystal is relaxed with density functional theory in VASP, a plane-wave PAW code, using SCAN, a meta-GGA functional, with spin. DFT starts from a learned potential's guess (PET-MAD or PET-OMat) where that lies near the starting structure, and from the starting structure too where the guess goes far. A few collinear magnetic orders are tried wherever a moment survives, and the relaxation keeps the starting symmetry unless such an order lowers it. All this is at 0 K, for perfectly ordered crystals, without zero-point energy, spin–orbit coupling, a Hubbard U or long-range dispersion forces. VASP gives the energies, forces and stresses, and our own optimiser moves the atoms and the cell, with the stress corrected for the finite cutoff."}, "structure": {"cell": {"a": 4.081}, "sites": [["Y", "1a", 0, 0, 0], ["B", "6f", 0.1989, 0.5, 0.5]], "relaxed_in": "SCAN", "starting_structure": "a calculated one from the Materials Project", "before_relaxation": {"space_group": "Pm-3m", "cell": {"a": 4.09}, "sites": [["Y", "1a", 0, 0, 0], ["B", "6f", 0.1989, 0.5, 0.5]]}}, "values": {"volume_Å3_per_atom": 9.71, "density_g_per_cm3": 3.76, "formation_energy_eV_per_atom": -0.442, "band_gap_eV": 0.0, "magnetic_order": "none"}, "notes_on_the_results": {"notes": ["Relaxed YB₆: space group Pm-3m, 7 atoms in the primitive cell, 9.71 Å³ per atom, 3.76 g/cm³", "Neighbours: Y has 24 B at 3.00 Å. B has 5 B (1 at 1.62 and 4 at 1.74 Å) and 4 Y at 3.00 Å.", "Formation energy: −0.442 eV per atom, from hcp Y (space group P6_3/mmc, ferromagnetic in SCAN, unlike the real metal) and α-rhombohedral B (space group R-3m).", "Magnetism: no moments survive from a start with parallel spins.", "Band gap (SCAN): none, so it is a metal. The density of states at the Fermi level, averaged over about 0.1 eV, is 0.11 per eV per atom."]}, "run_times": {"this_calculation": ["VASP, SCAN single point, 2 runs (7 atoms): 36 s (5×5×5 k-mesh, spin-polarised, light settings) and 38 s (686 k-points) on 4 vCPUs (AMD EPYC).", "The learned potential PET-OMat, finite-difference Hessian to precondition DFT's relaxation (7 atoms): 5 s on 4 vCPUs (AMD EPYC).", "VASP, SCAN relaxation (7 atoms, 500 k-points, 3 steps): 89 s on 4 vCPUs (AMD EPYC).", "VASP, SCAN single point with band energies (7 atoms, 686 k-points, bands at 78 k-points): 76 s on 4 vCPUs (AMD EPYC).", "Together these used 16 vCPU-minutes."]}}